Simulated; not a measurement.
{"formula": "Mn3GeC", "space_group": "Pm-3m", "property": "surface energy and work function", "of": {"face": "(1 0 0)", "terminations": ["MnGe, with Mn2C at 2.00 Å beneath it as cut", "Mn2C, with MnGe at 2.00 Å beneath it as cut"]}, "method": {"name": "r²SCAN on a slab", "program": "dft", "known_error": "In our r²SCAN tests on four faces of Fe and Ni, work functions were 0.25 to 1.0 eV too low, and Fe's mean surface energy matched measurement; other magnets' are untested."}, "notes": ["The slab was started in the crystal's magnetic order, and no other was tried at the face.", "The surface stress is rough: in our test on one face of a metal, it went from 0.8 to 1.9 N/m with the mesh and the thickness.", "The moments are sizes, for each element's outermost atoms, however deep those lie. Each is within a sphere whose radius is about 0.4 of its atom's shortest bond, so a change in that bond at the face changes the value by that alone.", "The cut breaks 25.0 Mn–Ge (2.78 to 2.87 Å), 25.0 Mn–Mn (2.78 to 2.87 Å) and 6.3 Mn–C (2.00 Å) bonds per nm², for the two new faces together.", "The slab's two sides differ, so its energy and stress are their means, and any pair of numbers is in the order of the terminations.", "The slab is bare and stoichiometric. A learned potential (PET-OMat) chose its cut and starting positions, from which r²SCAN relaxed it, with its middle held. A reconstruction may have been missed, and no other thickness was tried.", "The remaining notes are on the crystal's structure and ground state.", "A real form can lie above another if it is made at high pressure or temperature. DFT can also misrank two forms, as r²SCAN puts rutile above anatase, and hcp Co above bcc.", "r²SCAN can give a metal moments that are too large, or that the real one lacks, and can choose the wrong order."], "caution": "Some of these results are doubtful; see the notes after them.", "structure": {"cell": {"a": 3.998}, "sites": [["Mn", "3c", 0, 0.5, 0.5], ["Ge", "1a", 0, 0, 0], ["C", "1b", 0.5, 0.5, 0.5]], "relaxed_in": "r²SCAN", "starting_structure": "a calculated one from the Materials Project", "slab": {"atoms": 30, "thickness_A": 12.0, "surface_cell": {"a": 5.57, "b": 5.74, "gamma": 90.0}}}, "values": {"mean_surface_energy_J_per_m2": 1.3, "work_function_eV": [4.04, 4.36], "mean_tensile_surface_stress_averaged_over_directions_N_per_m": 1.7, "outer_atoms_move_out_from_slab_middle_A": [{"Ge": -0.08, "Mn": 0.09}, {"Mn": -0.03, "C": 0.1}], "moment_within_spheres_of_topmost_atoms_μB": [{"Mn": 3.7}, {"Mn": 3.24}], "their_moment_within_spheres_in_the_crystal_μB": [{"Mn": 3.0}, {"Mn": 3.0}]}, "ground_state": {"method": "r²SCAN", "program": "dft", "energy_above_hull_meV_per_atom": 53, "magnetic_order": "antiferromagnetic"}, "notes_on_the_results": {"notes": ["Relaxed in a learned potential, the crystal itself gains a little by distorting, which may have lowered this surface energy by up to 0.08 J/m².", "The remaining notes are on the crystal's structure and ground state.", "The crystal lies 53 meV per atom above another structure of this formula, one built by analogy with a form of V₃GeC, in space group Cmcm.", "In its magnetic order, a distortion strains the crystal by up to 2.9%, which is averaged out in the structure that is given."]}, "run_times": {"this_property": ["The learned potential PET-OMat, first guess at the structure, which DFT may not use (10 atoms): 9 s on 4 vCPUs (AMD EPYC).", "The learned potential PET-OMat, screening and relaxations of candidate slabs, 3 runs (at most 96 atoms): from 77 s (1 face) to 2.9 min (7 faces) on 16 vCPUs (AMD EPYC), summing to 5.6 min.", "r²SCAN relaxation in a fixed cell, 4 runs (spin-polarised, cell with vacuum): from 58 s (30 atoms, 49 k-points, 6 steps) to 10 min (60 atoms, 28 k-points, 10 steps) on 16 vCPUs (AMD EPYC), summing to 14 min.", "r²SCAN single point, 8 runs (spin-polarised): from 54 s (10 atoms, 1,700 k-points) to 5.4 min (60 atoms, 60 k-points, cell with vacuum) on 16 vCPUs (AMD EPYC), summing to 17 min.", "Together these used 9.9 vCPU-hours.", "These runs were for 4 cuts of its faces together."]}}